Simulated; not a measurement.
{"formula": "BaMgGa2Al2", "space_group": "P-3m1", "property": "Bader charges", "method": {"name": "r²SCAN, with Bader's analysis of the density", "program": "our DFT code", "known_error": "In our tests on over 100 crystals, our DFT code's and VASP's mean charges of an element differed by 0.01 e in the median, and by about 0.3 e at most, in perchlorates, where our DFT code's match a calculation with all the electrons."}, "notes": ["A Bader charge is not an oxidation state: in a salt it's usually smaller, and in an alloy it also counts how the atoms share the space.", "Our own script averages the atoms' charges, and gives any maximum of the density on a bond between two like atoms of a non-metal or metalloid to those atoms.", "Electrons between the atoms, as in an electride, count as an atom's unless the density has a maximum there."], "structure": {"cell": {"a": 4.55, "c": 7.759}, "sites": [["Ba", "1a", 0, 0, 0], ["Mg", "1b", 0, 0, 0.5], ["Ga", "2d", "1/3", "2/3", 0.3047], ["Al", "2d", "1/3", "2/3", 0.6742]], "relaxed_in": "r²SCAN", "starting_structure": "a calculated one from the Alexandria database"}, "values": {"mean_charges_e": {"Ba": 1.15, "Mg": 1.51, "Ga": -1.66, "Al": 0.33}, "mean_basin_volumes_Å3": {"Ba": 29.4, "Mg": 6.9, "Ga": 31.5, "Al": 19.9}}, "ground_state": {"method": "r²SCAN", "program": "our DFT code", "energy_above_hull_meV_per_atom": 67, "magnetic_order": "none"}, "run_times": {"this_property": ["Our DFT code, r²SCAN single point with Bader charges (6 atoms, 847 k-points): 16 s on 4 vCPUs (AMD EPYC)."]}}